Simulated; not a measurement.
{"formula": "Zr9Mo4Ru", "space_group": "P6_3/mmc", "property": "relaxed structure and formation energy", "method": {"name": "r²SCAN", "program": "dft", "known_error": "On alloys and other crystals with few anions or none in our tests, it missed measured formation enthalpies by 0.05 eV per atom and volumes by 1.5% on average. Its competing phases and elements may have used any of our builds. Put on one zero, their energies agreed within 0.13 meV per atom in nine of ten, but about one magnetic run in fifty ended in another state."}, "notes": ["A learned potential took the relaxation's first steps, and DFT finished it. No distortion of lower symmetry was looked for, except any that an order of spins or orbitals brings, so the crystal may be unstable against one.", "The hull is built from a list of measured and predicted phases of these elements, in the same method. Most of those were relaxed by a learned potential and then loosely by DFT, which in a few left the potential's cell as it was.", "In our tests the cohesive energies of 22 transition metals missed by 0.4 eV per atom on average, and a compound carries its elements' errors in proportion.", "The states at the Fermi level are averaged over about 0.1 eV.", "A label such as Zr1 counts that element's sites, in the structure's order.", "The formation energy is relative to ω-Zr (lower in r²SCAN than its usual form), bcc Mo and hcp Ru.", "Our list of phases has no other structure of this formula, so none was compared."], "structure": {"cell": {"a": 8.837, "c": 8.463}, "sites": [["Zr", "6h", 0.5431, 0.0862, 0.25], ["Zr", "12k", 0.1992, 0.3984, 0.0548], ["Mo", "2a", 0, 0, 0], ["Mo", "6h", 0.8908, 0.7816, 0.25], ["Ru", "2c", "1/3", "2/3", 0.25]], "relaxed_in": "r²SCAN", "before_relaxation": {"source": "a guess, made by putting other elements into another crystal's structure, and relaxing or resizing it with learned potentials", "space_group": "P6_3/mmc", "cell": {"a": 8.861, "c": 8.472}, "sites": [["Zr", "6h", 0.5422, 0.0844, 0.25], ["Zr", "12k", 0.1986, 0.3972, 0.0559], ["Mo", "2a", 0, 0, 0], ["Mo", "6h", 0.8907, 0.7814, 0.25], ["Ru", "2c", "1/3", "2/3", 0.25]]}}, "values": {"formation_energy_eV_per_atom": -0.125, "energy_above_hull_meV_per_atom": 33, "cohesive_energy_eV_per_atom": 5.84, "band_gap_eV": 0.0, "states_at_fermi_level_per_eV_per_atom": 0.78, "unenhanced_sommerfeld_coefficient_mJ_per_K2_per_mol_of_atoms": 1.83, "density_g_per_cm3": 7.58, "volume_Å3_per_atom": 20.44, "magnetic_order": "none", "dimensions_of_bonding": 3, "is_polar": false, "nearest_neighbours_Å": {"Zr–Ru": 2.63, "Mo–Mo": 2.7, "Zr–Mo": 2.92}, "neighbours": {"Zr1": "2 Mo at 2.98 Å, 1 Ru at 3.21 Å and 10 Zr (4 at 3.25, 4 at 3.26 and 2 at 3.28 Å)", "Zr2": "1 Ru at 2.63 Å, 4 Mo (1 at 2.92, 1 at 3.08 and 2 at 3.12 Å) and 9 Zr at 3.19 to 3.56 Å", "Mo1": "6 Mo at 2.70 Å and 6 Zr at 3.08 Å [icosahedron]", "Mo2": "4 Mo (2 at 2.70 and 2 at 2.90 Å) and 8 Zr (2 at 2.92, 2 at 2.98 and 4 at 3.12 Å) [icosahedron]", "Ru": "9 Zr (6 at 2.63 and 3 at 3.21 Å)"}, "lowest_mixture_of_other_formulas": [{"formula": "ZrMo2", "space_group": "Fd-3m", "share_of_atoms": 0.429, "formation_energy_eV_per_atom": -0.13, "structure_is_from": "the Materials Project"}, {"formula": "Zr", "share_of_atoms": 0.429}, {"formula": "ZrRu", "space_group": "Pm-3m", "share_of_atoms": 0.143, "formation_energy_eV_per_atom": -0.72, "structure_is_from": "the Materials Project"}], "energy_above_that_mixture_meV_per_atom": 33}, "notes_on_the_results": {"notes": ["The relaxed crystal is itself among the listed phases, one built by analogy with a form of Zr₉Mo₄Fe.", "No lower state came from starting with parallel or opposed spins."]}, "run_times": {"relaxation_and_ground_state": ["The learned potential PET-MAD, first guess at the structure, which DFT may not use (28 atoms): 16 s on 4 vCPUs (Intel Xeon).", "r²SCAN single point, 3 runs (28 atoms): from 24 s (80 k-points, light settings) to 46 s (3×3×3 k-mesh, spin-polarised) on 4 vCPUs (Intel Xeon), summing to 1.8 min.", "r²SCAN single point, 9 runs: from 17 s (28 atoms, 80 k-points, spin-polarised, light settings) to 2.0 min (56 atoms, 48 k-points, spin-polarised, light settings) on 16 vCPUs (Intel Xeon), summing to 8.0 min.", "r²SCAN relaxation (28 atoms, 5×5×5 k-mesh, 5 steps): 38 s on 16 vCPUs (Intel Xeon).", "r²SCAN single point with band energies (28 atoms, 5×5×5 k-mesh, bands at 58 k-points): 34 s on 16 vCPUs (Intel Xeon).", "Together these used 2.6 vCPU-hours."]}}